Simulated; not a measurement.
{"formula": "Ba2ZrS4", "space_group": "I4/mmm", "property": "the band gap in LAK, TASK, mTASK or HLE17, semilocal stand-ins for a hybrid", "method": {"name": "a meta-GGA made for gaps, starting from the crystal as relaxed in r²SCAN+rVV10", "program": "VASP 6.6.1", "settings": {"functional": "mTASK"}, "run_in": "mTASK", "in_general": "Each meta-GGA is self-consistent on the ground state's structure and magnetic order, without spin–orbit coupling. Against measured gaps, our mean signed errors for s–p semiconductors and for insulators over 4.5 eV were: TASK +0.1 and −0.5 eV, mTASK +0.4 and +0.5, LAK −0.2 and −2.4, HLE17 −0.3 and −1.7, and r²SCAN −0.6 and −2.5. All were low for oxides with empty d shells, and TASK averaged −0.7 in oxides and fluorides. VASP gives the levels, and our own scripts find the band edges. Any check in GPAW calls Libxc through a wrapper of our own for LAK and HLE17, and makes some of its PAW files afresh."}, "values": {"band_gap_in_mTASK_in_eV": 1.49, "excess_of_the_least_direct_gap_over_the_band_gap_in_mTASK_in_eV": 0.09}, "structure": {"cell": {"a": 4.959, "c": 15.761}, "sites": [["Ba", "4e", 0, 0, 0.3582], ["Zr", "2a", 0, 0, 0], ["S", "4c", 0, 0.5, 0], ["S", "4e", 0, 0, 0.1636]], "relaxed_in": "r²SCAN+rVV10", "starting_structure": "a calculated one from the Materials Project"}, "notes_on_the_results": {"notes": ["Band gap in mTASK, by VASP, on the structure that r²SCAN+rVV10 gave: 1.49 eV, indirect, from the zone-boundary point k = (0.5, 0.5, 0) to Γ. The least direct gap is 1.59 eV, at Γ. Here k is in the reciprocal axes of the conventional cell.", "Band gap in r²SCAN+rVV10 itself, by our DFT code in the ground state: 0.89 eV, indirect, from the zone-boundary point k = (0.5, 0.5, 0) to Γ."]}, "run_times": {"this_calculation": ["VASP, mTASK ground state and band-edge search (7 atoms, 100 k-points): 98 s on 16 vCPUs (AMD EPYC)."]}}